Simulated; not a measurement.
{"formula": "Zr2TiNi4As4", "space_group": "Pm", "property": "plasma frequency and Fermi velocity", "method": {"name": "r²SCAN", "program": "The DFT code and BoltzTraP2 26.3.1", "known_error": "In our tests on 28 metals, its plasma frequencies missed the measured ones by 13% in the median and were mostly too high, most of all in the magnets Fe and FeSn, at 1.7 and 2.6 times the measured."}, "notes": ["BoltzTraP2 interpolated the bands from 819 irreducible k-points. The sums over the Fermi surface are at 300 K, without spin–orbit coupling. The plasma frequency is Drude's, unscreened. All electrons are taken to have one mean free path λ, which isn't calculated. Correlations that make electrons heavier are left out."], "caution": "Some of these results are doubtful; see the notes after them.", "structure": {"cell": {"a": 6.419, "b": 3.76, "c": 7.121, "beta": 90.02}, "sites": [["Zr", "1a", 0, 0, 0], ["Zr", "1a", 0.4951, 0, 0.1456], ["Ti", "1b", 0.5428, 0.5, 0.5184], ["Ni", "1a", 0.4056, 0, 0.7639], ["Ni", "1a", 0.8884, 0, 0.3856], ["Ni", "1b", 0.1729, 0.5, 0.2718], ["Ni", "1b", 0.6594, 0.5, 0.8841], ["As", "1a", 0.2552, 0, 0.4637], ["As", "1a", 0.7744, 0, 0.6946], ["As", "1b", 0.2842, 0.5, 0.9287], ["As", "1b", 0.7914, 0.5, 0.2132]], "relaxed_in": "r²SCAN", "starting_structure": "a calculated one from the Open Quantum Materials Database"}, "values": {"plasma_frequency_eV": 1.22, "rms_fermi_velocity_1e5_m_per_s": 2.11, "resistivity_times_mean_free_path_1e-16_ohm_m2": 74.7, "lowest_plasma_frequency_eV": 1.03, "highest_plasma_frequency_eV": 1.32, "resistivity_times_mean_free_path_along_best_axis_1e-16_ohm_m2": 62.5, "resistivity_times_mean_free_path_along_worst_axis_1e-16_ohm_m2": 105}, "ground_state": {"method": "r²SCAN", "program": "dft", "energy_above_hull_meV_per_atom": 48, "magnetic_order": "none"}, "notes_on_the_results": {"notes": ["The plasma frequency is 1.32 eV at 15° from [101], 1.29 along b and 1.03 at 21° from [10−1], with a root mean square of 1.22. On their own k-mesh, these sums have 0.20 states per eV and atom at the Fermi level.", "The resistivity times λ is 62.5 × 10⁻¹⁶ Ω m² along b, 68.5 at 16° from [101] and 105 at 22° from [10−1], with a harmonic mean of 74.7.", "In this method it has few carriers, whose number rests on a slight overlap of the bands, so these figures are only rough."]}, "run_times": {"this_property": ["r²SCAN single point with band energies, 5 runs (11 atoms, 252 k-points): from 18 s (bands at 130 k-points) to 48 s (bands at 819 k-points) on 16 vCPUs (AMD EPYC), summing to 2.7 min.", "BoltzTraP2, band interpolation and Boltzmann transport, 3 runs (11 atoms, 4 bands): from 2 s (130 irreducible k-points) to 5 s (819 irreducible k-points) on 4 vCPUs (AMD EPYC), summing to 9 s.", "Together these used 44 vCPU-minutes."]}}